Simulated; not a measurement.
{"reaction": "[TeCl₃(OH)(H₂O)] + Cl⁻ + H⁺ ⇌ [TeCl₄(H₂O)₂]", "what": "Exchange of hydroxide, oxide or water for Cl⁻, and a proton, to give Te(IV) with 4 × chloride, at a net charge of 0", "ligand": {"name": "chloride", "as_a_neutral_molecule": "HCl", "SMILES_without_its_movable_protons,_and_with_its_donors_numbered": "[Cl-:1]"}, "about": "An equilibrium in water at 25 °C and infinite dilution, of the sort that decides what wet etches, cleans and polishes dissolve and keep in solution. A complex here has one central atom, and is given in its lowest form found, with whatever number of bound waters that has. Ions and ligands are crossed to fill series, so many of these species would really precipitate, polymerise or react further, or form too slowly to be seen, and none of that is considered.", "series": ["Exchange of hydroxide, oxide or water for Cl⁻, and a proton, to give M(IV) with 4 × chloride, at a net charge of 0", "Exchange of hydroxide, oxide or water for L, with a charge of −1, and a proton, to give Te(IV) with 4 × L, at a net charge of 0", "Exchange of hydroxide, oxide or water for Cl⁻, and a proton, to give Te(IV) with n × chloride, at a net charge of 0", "Exchange of hydroxide, oxide or water for Cl⁻, and a proton, to give Te(IV) with 4 × chloride, at a net charge of q"], "method": {"solvent": "There are two models of the water, both inside a continuum. The fuller one gives each solute 12 explicit outer waters, beyond any that are bound to its centre. The other has no outer waters. The continuum has no hydrogen bonds, and hydrates small or highly charged ions too weakly, so without outer waters a reaction that neutralises charge is often too favourable by many powers of ten.", "structures": "The learned potential OrbMol-v2, with a cheap continuum and corrections from DFT, searched the number of bound waters, the donors, the protons' places, the shape and the conformation. The lowest forms were then relaxed in B3LYP-D4 by PySCF, in C-PCM water with SMD's radii, with def2-SVP on H to F, def2-TZVP on heavier atoms (less the main groups' f functions), and diffuse functions on N, chalcogens and halogens. They were ranked by their free energy in ωB97M-V, the main method, less 8 kJ/mol for each bound water, which is our estimate of its gain from outer waters. The lowest was given outer waters, as were any close second and any likely form with one or two more bound waters, which may last only among outer ones. The lowest of those was then taken, by that method and the potential's vibrations, or by DFT's own where those were in doubt. It's used in every method. The model with no outer waters uses the form from which that cluster was begun, which needn't be its own lowest. Except under its clusters, a species is described below as it is with no outer waters.", "outer_waters": "The learned potential searched about 250 arrangements of the outer waters on that form, and B3LYP-D4 relaxed the whole of the likeliest cluster in which the solute keeps its protons and ligands. Its vibrations are from one-sided differences of DFT's forces, less the potential's estimate of their anharmonic error. A solute X has the chemical potential of X(H₂O)₁₂, less that of (H₂O)₁₂ at a twelfth of the liquid's concentration. One minimum so stands for the liquid's many arrangements. Bound waters may come off as it relaxes, which leaves more than 12 outer ones, and those further ones are subtracted at water's own chemical potential. The solute's conformation isn't searched again among the waters, so it may keep an inner hydrogen bond that they would really open. A free ligand, or an ion with only water's ligands, usually has the mean of two or three independent searches. Any CCSD(T) value with outer waters is ωB97M-V's, plus what CCSD(T) changes in the reaction without them, in which each proton is for this counted as H₃O⁺ less H₂O. There is none if a species has another form among the waters.", "free_energies": "All methods share the terms for nuclear motion: a rigid rotor with B3LYP-D4's unscaled harmonic vibrations, from differences of its forces, with Grimme's free-rotor entropy for modes under about 100 cm⁻¹. Small imaginary wavenumbers, which waters' nearly free turns often give, count as real. The terms include the spin's multiplicity and the symmetry number, which for a complex and its clusters is that of its donors on the nearest ideal polyhedron, halved if it's chiral and its ligand isn't. A linear complex has the whole molecule's, if that is larger. Other forms, conformers and orbital degeneracy aren't counted. Solutes are at 1 mol/L, and water is the pure liquid.", "energies": "Final energies are single points by PySCF, in the def2-TZVPD basis with density fitting, in SMD's continuum of water at 25 °C, with SMD18's radii for Br and I and at least 2 Å for each metal. Elements past Kr have def2's scalar-relativistic core potentials, and there is no other relativity, no spin–orbit coupling and no counterpoise correction. The second continuum is C-PCM, with 1.2 times the van der Waals radii (1.32 Å for H, and at least 2.4 Å for metals) and no surface tensions. The values in a vacuum are on the same structures. There most ions with two or more negative charges don't bind their last electrons, which only the basis holds in. CCSD(T) is a composite estimate of its basis limit in a vacuum, with ωB97M-V's solvation energy added: Hartree–Fock in quadruple zeta, MP2's correlation extrapolated from triple and quadruple zeta (both by PySCF), and Psi4's DLPNO-CCSD(T) less its local MP2 in triple zeta, with its normal cut-offs, but for a tight one on pairs and looser ones on triples. The bases are jun-cc-pV(n+d)Z for H, B to F and Al to Cl, cc-pwCVnZ for the d block, and aug-cc-pwCVnZ less its highest diffuse shell for the heavier p block, with core potentials from Cu on. The d block's outer cores and the heavier p block's d shells are correlated, and other cores are frozen. On 14 small reactions of ours, the local approximation was 0.014 eV (0.6% of their mean size) from canonical CCSD(T) on average, and at most 0.04 eV (3%), and bound every complex a little too weakly.", "water": "With outer waters, a water molecule's chemical potential is the step from (H₂O)₁₂ to (H₂O)₁₃, by the means of about 16 searches of each. Without them, it's that of one molecule in the continuum, at 55.34 mol/L.", "protons": "With outer waters, the proton's chemical potential is calculated, as the step from (H₂O)₁₂ to H⁺(H₂O)₁₂. Without them it isn't calculated: its hydration free energy is −1112.5 kJ/mol, which Tissandier and colleagues derived from measurements (as given by Kelly, Cramer and Truhlar, J. Phys. Chem. B 111, 408).", "properties": "Charges, spins and Wiberg's bond orders are of ωB97M-V's orbitals in SMD, in intrinsic atomic orbitals that are built on the free atoms' Hartree–Fock orbitals. The frontier levels are that calculation's too, where the lowest empty one is often a diffuse state, and the dipole is about the centre of mass.", "tests": "Of 464 species that were searched again with twice the starts, 13 came out over 14 kJ/mol lower with outer waters, which is 2.5 powers of ten in a constant, and 13 as much higher. The largest fall was 25 kJ/mol. Of 925 searches of outer waters on ions that had several, 1 ended over 25 kJ/mol above their middle one, or the lower of two. Such a stray is left out, but wouldn't be noticed in a complex with a ligand, which nearly always has only one. In 189 reactions with no outer waters, ωB97M-V/def2-QZVPPD was 2.9 kJ/mol from the main method on average (4.2% of their free energies' mean size). In 189 reactions with no outer waters, ωB97M-V by Psi4 was 0.9 kJ/mol from the main method on average (1.3% of their free energies' mean size).", "runs": "The runs below include those on rival forms, whose warnings needn't apply to the forms that are used."}, "results": [{"model": "with 12 outer waters", "equation": "[TeCl₃(OH)(H₂O)] + Cl⁻ + H⁺ ⇌ [TeCl₄(H₂O)₂]", "known_error": "We found too few measured constants of this sort to check it. As a rough guide, this is the check of our binding constants. Against 553 binding constants that were measured, or follow from measured constants, ωB97M-V's values with 12 outer waters were 2.5 powers of ten off on average (50% of their mean size), with a mean error of +1.8.", "scatter": "Independent searches of one solute's outer waters scatter by about 6 kJ/mol, which here is a standard deviation of about 1.5 in the value.", "log₁₀ K of exchange": {"ωB97M-V": -10.4, "PBE0-D3(BJ)": -8.7, "r²SCAN-D4": -9.5, "CCSD(T)": -8.7}, "agreement": "The 4 methods agree in sign, and span 1.7, or 16% of ωB97M-V's value. They share the structures and the model of the water, whose errors aren't in that spread."}, {"model": "with no outer waters", "equation": "[TeCl₃(OH)(H₂O)] + Cl⁻ + H⁺ ⇌ [TeCl₄(H₂O)₂]", "known_error": "We found too few measured constants of this sort to check it. As a rough guide, this is the check of our binding constants. Against 553 binding constants that were measured, or follow from measured constants, ωB97M-V's values with no outer waters were 9.3 powers of ten off on average (185% of their mean size), with a mean error of +9.3.", "log₁₀ K of exchange": {"ωB97M-V": -3.6, "PBE0-D3(BJ)": 1.7, "r²SCAN-D4": 0.9, "LC-ωPBE-D3(BJ)": -1.3, "CCSD(T)": -0.2}, "agreement": "The 5 methods differ in sign, and span 5.3, or 147% of ωB97M-V's value. They share the structures and the model of the water, whose errors aren't in that spread.", "in_another_continuum": {"ωB97M-V in C-PCM": -6.4}}], "free_energy's_parts_kJ_per_mol": {"ωB97M-V energy in a vacuum": -1430.2, "ωB97M-V SMD solvation": 268.0, "the protons' cited hydration": 1112.5, "B3LYP-D4 nuclear motion, with spin and symmetry": 70.0, "total with no outer waters": 20.3, "ωB97M-V change to the model with outer waters": 39.1, "total with 12 outer waters": 59.4}, "species": [{"species": "[TeCl₃(OH)(H₂O)]", "spin": "singlet", "coordination_number": 5, "shape": "distorted square pyramidal", "opposite_each_other": ["Cl and Cl", "Cl and H₂O"], "bonds_to_the_centre": [{"donor": "Cl", "B3LYP-D4_lengths_Å": [2.436, 2.511, 2.555], "ωB97M-V_bond_orders": [0.72, 0.58, 0.52]}, {"donor": "OH", "B3LYP-D4_lengths_Å": [1.958], "ωB97M-V_bond_orders": [0.79]}, {"donor": "H₂O", "B3LYP-D4_lengths_Å": [2.478], "ωB97M-V_bond_orders": [0.19]}], "ωB97M-V_charges_e": {"Te": 1.79, "Cl, on average": -0.5, "OH": -0.41, "H₂O": 0.14}, "most_positive_proton": {"on": "O", "ωB97M-V_charge_e": 0.438, "B3LYP-D4_bond_length_Å": 0.974}, "ωB97M-V_levels_eV": {"highest filled": -9.968, "lowest empty": -0.342}, "ωB97M-V_dipole_D": 8.05, "ωB97M-V_SMD_solvation_energy_kJ_per_mol": -94.1, "CCSD_T1_diagnostic": 0.0138, "B3LYP-D4_zero_point_energy_kJ_per_mol": 106.3, "symmetry_number": 1, "searched": {"relaxations by the learned potential": 176, "constitutions ranked by DFT": 8, "forms that DFT began to relax": 9}, "other_forms": [{"form": "[TeCl₃(OH)(H₂O)₂]", "spin": "singlet", "shape": "octahedral", "donors": {"Cl": 3, "OH": 1, "H₂O": 2}, "free_energy_above_it_with_no_outer_waters_kJ_per_mol": {"ωB97M-V": 12.0, "PBE0-D3(BJ)": 10.1, "r²SCAN-D4": 8.5, "LC-ωPBE-D3(BJ)": 14.4}}, {"form": "[TeCl₃(OH)]", "spin": "singlet", "shape": "seesaw", "donors": {"Cl": 3, "OH": 1}, "free_energy_above_it_with_no_outer_waters_kJ_per_mol": {"ωB97M-V": 6.4, "PBE0-D3(BJ)": 8.7, "r²SCAN-D4": 13.1, "LC-ωPBE-D3(BJ)": 4.3}}], "forms_compared_with_outer_waters": {"about": "Each is from its own search, and as DFT left it. Their free energies are by ωB97M-V and the learned potential's vibrations, and are unsure by about 10 kJ/mol. ", "forms": [{"form": "[TeCl₃(OH)(H₂O)]", "spin": "singlet", "shape": "square pyramidal", "donors": {"Cl": 3, "OH": 1, "H₂O": 1}, "free_energy_kJ_per_mol": 0}, {"form": "[TeCl₃(OH)(H₂O)₂]", "spin": "singlet", "shape": "octahedral", "donors": {"Cl": 3, "OH": 1, "H₂O": 2}, "free_energy_kJ_per_mol": 6}]}, "its_clusters_with_outer_waters": [{"hydrogen_bonds_given_to_the_outer_waters": 3, "hydrogen_bonds_taken_from_them": 3, "ωB97M-V_charge_on_them_e": 0.23, "B3LYP-D4_bonds_to_the_centre_Å": {"Cl": [2.505, 2.52, 2.601], "OH": [1.941], "H₂O": [2.278]}, "ωB97M-V_chemical_potential_less_that_with_no_outer_waters_kJ_per_mol": -3.4}]}, {"species": "Cl⁻", "spin": "singlet", "ωB97M-V_most_negative_donor's_charge_e": -1.0, "ωB97M-V_levels_eV": {"highest filled": -8.9, "lowest empty": 2.17}, "ωB97M-V_dipole_D": 0.0, "ωB97M-V_SMD_solvation_energy_kJ_per_mol": -269.7, "CCSD_T1_diagnostic": 0.0066, "B3LYP-D4_zero_point_energy_kJ_per_mol": 0.0, "symmetry_number": 1, "its_clusters_with_outer_waters": [{"hydrogen_bonds_given_to_the_outer_waters": 0, "hydrogen_bonds_taken_from_them": 4, "ωB97M-V_charge_on_them_e": -0.25, "ωB97M-V_chemical_potential_less_that_with_no_outer_waters_kJ_per_mol": -32.2}, {"hydrogen_bonds_given_to_the_outer_waters": 0, "hydrogen_bonds_taken_from_them": 4, "ωB97M-V_charge_on_them_e": -0.27, "ωB97M-V_chemical_potential_less_that_with_no_outer_waters_kJ_per_mol": -30.5}, {"hydrogen_bonds_given_to_the_outer_waters": 0, "hydrogen_bonds_taken_from_them": 4, "ωB97M-V_charge_on_them_e": -0.26, "ωB97M-V_chemical_potential_less_that_with_no_outer_waters_kJ_per_mol": -31.9}]}, {"species": "[TeCl₄(H₂O)₂]", "spin": "singlet", "coordination_number": 6, "shape": "octahedral", "opposite_each_other": ["Cl and Cl", "Cl and H₂O", "Cl and H₂O"], "bonds_to_the_centre": [{"donor": "Cl", "B3LYP-D4_lengths_Å": [2.417, 2.425, 2.549, 2.571], "ωB97M-V_bond_orders": [0.77, 0.76, 0.54, 0.51]}, {"donor": "H₂O", "B3LYP-D4_lengths_Å": [2.572, 2.59], "ωB97M-V_bond_orders": [0.15, 0.14]}], "ωB97M-V_charges_e": {"Te": 1.66, "Cl, on average": -0.47, "H₂O, on average": 0.11}, "most_positive_proton": {"on": "O", "ωB97M-V_charge_e": 0.433, "B3LYP-D4_bond_length_Å": 0.973}, "ωB97M-V_levels_eV": {"highest filled": -9.641, "lowest empty": -0.824}, "ωB97M-V_dipole_D": 8.6, "ωB97M-V_SMD_solvation_energy_kJ_per_mol": -95.8, "CCSD_T1_diagnostic": 0.013, "B3LYP-D4_zero_point_energy_kJ_per_mol": 136.5, "symmetry_number": 2, "searched": {"relaxations by the learned potential": 176, "constitutions ranked by DFT": 6, "forms that DFT began to relax": 9}, "other_forms": [{"form": "[TeCl₄(H₂O)]", "spin": "singlet", "shape": "square pyramidal", "donors": {"Cl": 4, "H₂O": 1}, "free_energy_above_it_with_no_outer_waters_kJ_per_mol": {"ωB97M-V": -7.5, "PBE0-D3(BJ)": -2.3, "r²SCAN-D4": 3.0, "LC-ωPBE-D3(BJ)": -11.0}}], "B3LYP-D4_harmonic_wavenumbers_cm⁻¹": "21 54 74 79 86 100 115 118 126 136 140 195 207 221 246 288 314 477 490 560 566 1577 1582 3721 3727 3801 3806", "B3LYP-D4_atoms_Å": "Te 0.000 0.000 0.000; Cl 1.394 1.787 -1.213; Cl -1.334 -1.769 1.259; Cl -2.013 1.295 -0.387; Cl -0.268 -1.218 -2.070; O 1.979 -1.608 0.332; O 0.251 1.255 2.251; H 2.737 -1.332 -0.212; H 2.282 -1.505 1.252; H -0.561 1.232 2.788; H 0.427 2.200 2.104", "forms_compared_with_outer_waters": {"about": "Each is from its own search, and as DFT left it. Their free energies are by ωB97M-V and the learned potential's vibrations, and are unsure by about 10 kJ/mol. ", "forms": [{"form": "[TeCl₄(H₂O)₂]", "spin": "singlet", "shape": "octahedral", "donors": {"Cl": 4, "H₂O": 2}, "free_energy_kJ_per_mol": 0}, {"form": "[TeCl₄(H₂O)]", "spin": "singlet", "shape": "square pyramidal", "donors": {"Cl": 4, "H₂O": 1}, "free_energy_kJ_per_mol": 5}]}, "its_clusters_with_outer_waters": [{"hydrogen_bonds_given_to_the_outer_waters": 4, "hydrogen_bonds_taken_from_them": 5, "ωB97M-V_charge_on_them_e": 0.18, "B3LYP-D4_bonds_to_the_centre_Å": {"Cl": [2.436, 2.47, 2.532, 2.669], "H₂O": [2.365, 2.509]}, "ωB97M-V_chemical_potential_less_that_with_no_outer_waters_kJ_per_mol": 11.2}], "the_first_cluster's_B3LYP-D4_atoms_Å": "Te 0.000 0.000 0.000; Cl 2.239 1.160 0.233; Cl -2.344 -1.254 -0.241; Cl -1.055 2.099 -0.763; Cl 0.515 -0.616 -2.300; O 1.121 -2.009 0.549; O -0.366 0.723 2.375; H 1.869 -2.313 -0.059; H 1.510 -2.007 1.493; H -1.174 0.239 2.690; H -0.554 1.706 2.478; O 2.113 -2.197 2.934; H 1.967 -1.375 3.463; H 1.528 -2.888 3.322; O 0.324 -4.212 3.601; H 0.618 -5.011 4.063; H 0.207 -4.474 2.650; O -3.752 -4.885 2.720; H -4.668 -4.578 2.794; H -3.228 -4.289 3.319; O 3.010 -3.035 -0.963; H 3.875 -2.999 -0.527; H 2.734 -3.987 -0.921; O 1.956 -5.551 -0.789; H 1.232 -5.322 -0.154; H 2.500 -6.207 -0.328; O 1.681 0.212 4.149; H 0.925 0.441 3.559; H 1.304 0.177 5.041; O -2.533 -0.794 2.973; H -3.310 -0.319 3.310; H -2.749 -1.010 2.044; O -2.204 -3.272 4.270; H -2.273 -2.391 3.843; H -1.291 -3.588 4.074; O 0.044 -4.575 0.923; H 0.290 -3.643 0.734; H -0.914 -4.642 0.670; O -2.597 -4.574 0.264; H -3.068 -4.662 1.131; H -2.652 -3.627 0.045; O -0.762 3.323 2.657; H -0.032 3.728 2.124; H -0.592 3.596 3.571; O 1.313 4.245 1.120; H 1.620 3.409 0.726; H 1.016 4.776 0.365"}], "run_times": ["a search by a learned potential (OrbMol-v2, with a cheap continuum), with single points and forces by B3LYP-D4 in C-PCM water in PySCF, 2 runs (12 to 14 atoms): 137 to 147 s each on 8 vCPUs (Intel Xeon).", "relaxation of the likeliest forms by B3LYP-D4 in C-PCM water, in PySCF, 2 runs (12 to 14 atoms): 391 to 509 s each on 8 vCPUs (AMD EPYC).", "a search by a learned potential (OrbMol-v2, with a cheap continuum), with single points by B3LYP-D4 in C-PCM water in PySCF (3 atoms): 18 s on 8 vCPUs (AMD EPYC).", "relaxation of the likeliest forms by B3LYP-D4 in C-PCM water, in PySCF (3 atoms): 17 s on 4 vCPUs (AMD EPYC).", "vibrations by B3LYP-D4 in C-PCM water, in PySCF, 4 runs (3 to 9 atoms): 5 to 263 s each on 4 vCPUs (AMD EPYC).", "def2-TZVPD single points in PySCF, in four functionals in SMD water, and in ωB97M-V also in C-PCM and a vacuum, 10 runs (1 to 12 atoms): 9 to 293 s each on 4 vCPUs (AMD EPYC, Intel Xeon).", "vibrations by B3LYP-D4 in C-PCM water, in PySCF, 2 runs (11 to 12 atoms): 147 to 154 s each on 16 vCPUs (AMD EPYC).", "a search of outer waters by a learned potential (OrbMol-v2, with a cheap continuum), 7 runs (37 to 48 atoms): 419 to 786 s each on 32 vCPUs (AMD EPYC, Intel Xeon).", "relaxation with outer waters by B3LYP-D4 in C-PCM water, in PySCF, 7 runs (37 to 48 atoms): 310 to 1,098 s each on 16 vCPUs (AMD EPYC, Intel Xeon).", "def2-TZVPD single points in PySCF, in three functionals in SMD water, 4 runs (44 to 48 atoms): 824 to 1,165 s each on 16 vCPUs (AMD EPYC, Intel Xeon).", "vibrations with outer waters by B3LYP-D4 in C-PCM water, in PySCF, 7 runs (37 to 47 atoms): 642 to 1,580 s each on 32 vCPUs (AMD EPYC).", "single point by B3LYP-D4 in C-PCM water, in PySCF (1 atoms): 11 s on 4 vCPUs (AMD EPYC).", "def2-TZVPD single points in PySCF, in three functionals in SMD water, 3 runs (37 atoms): 535 to 639 s each on 8 vCPUs (AMD EPYC, Intel Xeon)."]}